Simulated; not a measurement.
{"formula": "NaInAs", "space_group": "C2/m", "property": "refractive index and optical absorption", "method": {"name": "r²SCAN+rVV10 by independent particles, moved to HSE06's gap, without excitons, local fields, phonons or spin–orbit coupling", "program": "dft", "known_error": "In our tests on 54 crystals with direct gaps over 1.2 eV, it missed the refractive index measured below the gap by 3% on average, while Abbe numbers were about a quarter too high, and absorption near the edge was often only half the measured."}, "notes": ["Coordinates of k are in the reciprocal axes of the conventional cell."], "caution": "Some of these results are doubtful; see the notes after them.", "structure": {"cell": {"a": 10.338, "b": 4.206, "c": 7.444, "beta": 101.14}, "sites": [["Na", "4i", 0.1237, 0, 0.3399], ["In", "4i", 0.3796, 0, 0.0598], ["As", "4i", 0.1789, 0, 0.7451]], "relaxed_in": "r²SCAN+rVV10", "starting_structure": "a guess, made by putting other elements into another crystal's structure, and relaxing or resizing it with learned potentials"}, "values": {"refractive_index_at_long_wavelengths": 3.23, "electronic_permittivity": 10.4, "refractive_index_at_589_nm": 3.82, "refractive_index_at_589_nm_by_polarisation": {"at 15° from c": 3.56, "along b": 3.79, "at 27° from a": 4.09}, "birefringence_at_long_wavelengths": 0.303, "birefringence_at_589_nm": 0.526, "abbe_number": null, "onset_of_direct_absorption_at_1_per_μm_eV": 0.98, "onset_above_band_gap_eV": 0.23, "onset_of_direct_absorption_at_10_per_μm_eV": 1.95, "direct_absorption_at_589_nm_per_μm": 13, "efficiency_of_an_ideal_solar_cell_0.5_μm_thick_by_direct_absorption_percent": 20.4}, "ground_state": {"method": "r²SCAN+rVV10", "program": "dft", "energy_above_hull_meV_per_atom": 0, "magnetic_order": "none"}, "notes_on_the_results": {"notes": ["Every transition is moved up by 0.22 eV, which makes the least direct gap 0.93 eV, as in HSE06. The band gap in HSE06 is 0.74 eV, and without phonons nothing is absorbed between the two.", "The transition across r²SCAN+rVV10's least direct gap, at a point near k = (0.6, 0, −0.15), is allowed: its Kane energy 2|p|²/m is 2.71 eV, as a mean over polarisations.", "Some polarisation reaches 1 per μm at 0.94 eV, and at 1.49 eV all of them do, a spread of 0.55 eV. The first polarisation lies at 20° from a and the last at 32° from c, 89° apart.", "Up to 8 eV, the mean ε₂, smoothed by 0.1 eV, has a peak of 18 at 4.0 eV.", "Light of 589 nm lies above the direct gap, so the index there is the real part of a complex one, which we haven't tested and which can change fast with the wavelength. The mean index rises by 0.1330 from 656 to 486 nm, for an Abbe number of 21.2, which doesn't count, since the crystal absorbs at or near those wavelengths.", "Sunlight (AM1.5G) offers 58.1 mA/cm² above the band gap of 0.74 eV, of which a film 500 nm thick on a mirror, with no reflection at its front, absorbs 48.1 by direct transitions. With only the radiative loss of a perfect absorber with that gap, a film's efficiency would be 20.4%.", "The onsets share the error of HSE06's gap. In our tests on 27 semiconductors to which it gave under 1 eV, HSE06 missed the measured gap by 0.2 eV on average.", "The remaining notes are on the crystal's structure and ground state.", "At its size, the gap in r²SCAN+rVV10 is typically 20 to 40% too narrow, by our tests, and can be under half the real one."]}, "run_times": {"this_property": ["HSE06 single point with band energies (6 atoms, 98 k-points, bands at 6 k-points): 18 s on 16 vCPUs (Intel Xeon).", "r²SCAN+rVV10 single point with independent-particle optics (6 atoms, 200 k-points, 100-point k-mesh for the optics, 67 bands, k·p interpolation between the k-points): 33 s on 4 vCPUs (Intel Xeon).", "r²SCAN+rVV10 single point with independent-particle optics (6 atoms, 200 k-points, 1 k-point for the optics, 10 empty bands): 29 s on 4 vCPUs (Intel Xeon).", "Together these used 8.9 vCPU-minutes."]}}